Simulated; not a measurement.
{"formula": "K2CaCu2Cl6", "space_group": "C2/m", "property": "spin–orbit splittings at the band edges", "method": {"name": "r²SCAN with spin–orbit coupling", "program": "dft", "known_error": "In our tests on 11 semiconductors with no atom heavier than tellurium, r²SCAN's split-off energies were typically 5% under the measured ones (in Carrier and Wei, arXiv:cond-mat/0403409), while its gaps are usually too narrow, and its spin splittings have had only one test against measurement (Sakano et al., arXiv:1205.3005)."}, "notes": ["The bands, and so the gap, were made self-consistent with spin–orbit coupling, with no atom moved.", "The crystal has an inversion, which with time reversal keeps every level twofold, so no band's spins are split.", "Coordinates of k are in the reciprocal axes of the conventional cell.", "The remaining notes are on the crystal's structure and ground state.", "r²SCAN binds monovalent Cu in halides too weakly against divalent Cu and the metal, by 0.3 to 0.5 eV for each Cu atom in our tests against measurement. So it makes the real CuCl, CuBr and CuI unstable, and halides with less Cu too stable.", "r²SCAN+rVV10 puts Cu's and Ag's filled d levels too high, so such a compound's gap is typically 1 to 2 eV too narrow, and can close."], "values": {"r²SCAN_gap_without_the_coupling_eV": 2.82, "r²SCAN_gap_with_the_coupling_eV": 2.8, "valence_top_at": "zone-boundary point k = (0, 0, 0.5)", "conduction_bottom_at": "Γ", "valence_spin_splitting_meV": 0, "valence_spin_splitting_coefficient_α_eV_Å": 0, "conduction_spin_splitting_meV": 0, "conduction_spin_splitting_coefficient_α_eV_Å": 0}, "structure": {"cell": {"a": 12.514, "b": 7.249, "c": 7.339, "beta": 120.87}, "sites": [["K", "4i", 0.2332, 0, 0.7009], ["Ca", "2a", 0, 0, 0], ["Cu", "4i", 0.4505, 0, 0.294], ["Cl", "4i", 0.2451, 0, 0.1323], ["Cl", "8j", 0.0599, 0.2491, 0.313]], "relaxed_in": "r²SCAN+rVV10", "starting_structure": "a calculated one from the Alexandria database"}, "ground_state": {"method": "r²SCAN+rVV10", "program": "dft", "energy_above_hull_meV_per_atom": 54, "magnetic_order": "none"}, "notes_on_the_results": {"notes": ["Without the coupling, neither edge is a threefold level that lies clear of the other bands, so no split-off energy is given."]}, "run_times": {"this_property": ["r²SCAN single point, 2 runs (11 atoms): 9 s (36 k-points) and 16 s (5×5×5 k-mesh) on 4 vCPUs (Intel Xeon).", "r²SCAN single point with band energies (11 atoms, 36 k-points, bands at 85 k-points): 8 s on 16 vCPUs (Intel Xeon).", "r²SCAN single point with band energies (11 atoms, 36 k-points, bands at 21 k-points): 12 s on 4 vCPUs (Intel Xeon).", "r²SCAN+SOC single point with band energies (11 atoms, 36 k-points, with a search for the band edges over many further k-points): 12 s on 16 vCPUs (Intel Xeon).", "Together these used 7.8 vCPU-minutes."]}}